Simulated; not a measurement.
{"formula": "Ti5Fe4Cu", "space_group": "P4/mmm", "property": "phonon-limited electrical resistivity", "method": {"name": "An attempt at harmonic phonons and their coupling to the electrons by linear response in r²SCAN, without spin–orbit coupling", "program": "dft", "known_error": "In our tests, several metals that have been made had an imaginary phonon in PBEsol, and of the 48 that didn't, three had one in r²SCAN."}, "notes": ["The run wasn't on the structure given, but on the one to which it relaxes again in r²SCAN without moments.", "The remaining notes are on the crystal's structure and ground state.", "r²SCAN puts the magnetic metals Cr, Fe and Co too low in energy beside many of their compounds, so one that has been made can seem unstable, most of all where that element is among its competing phases.", "r²SCAN can give a metal moments that are too large, or that the real one lacks, and can choose the wrong order."], "caution": "The crystal's structure or ground state is in some doubt; see the notes after the results.", "values": {"resistivity_300K_microohm_cm": null}, "structure": {"cell": {"a": 2.975, "c": 15.047}, "sites": [["Ti", "1a", 0, 0, 0], ["Ti", "2g", 0, 0, 0.1959], ["Ti", "2g", 0, 0, 0.3916], ["Fe", "2h", 0.5, 0.5, 0.0984], ["Fe", "2h", 0.5, 0.5, 0.2974], ["Cu", "1d", 0.5, 0.5, 0.5]], "relaxed_in": "r²SCAN", "starting_structure": "a calculated one from the Alexandria database"}, "ground_state": {"method": "r²SCAN", "program": "dft", "energy_above_hull_meV_per_atom": 24, "magnetic_order": "ferrimagnetic", "kind_of_order_is_decided_in_this_method": false}, "notes_on_the_results": {"notes": ["No value is given. The ground state has moments, which a run in PBEsol didn't keep, and this calculation is of the crystal without them.", "In r²SCAN it has an imaginary harmonic phonon, of 2.7i meV at q = (0.2, 0.2, 0) in the reciprocal axes of the cell that is given. The crystal may distort, or be held by its atoms' own motion, or the functional may be wrong. A mode this small can also come from too few k-points. In that phonon, Cu has 62% of the atoms' mean square displacement and Ti 35%. That displacement is 68% along c and 32% in the plane of a and b. Of the mean square motion between Cu and its nearest neighbours (Ti), 15% is along the bonds and the rest across them. There were 2 runs, in which the phonons' mesh, the k-points and the Fermi surface's mesh stood for supercells of the following widths. At 12, 35 and 94 Å, some phonons came out imaginary between the calculated wavevectors. At 15, 29 and 117 Å, a calculated phonon was imaginary, at 2.7i meV.", "The remaining notes are on the crystal's structure and ground state.", "The magnetic order is undecided, since the lowest states are too close to rank with confidence."]}, "run_times": {"this_property": ["r²SCAN single point, 2 runs (10 atoms): 6 s (64 k-points) and 19 s (676 k-points) on 4 vCPUs (Intel Xeon).", "r²SCAN relaxation (10 atoms, 324 k-points, 6 steps): 21 s on 16 vCPUs (Intel Xeon).", "r²SCAN DFPT electron–phonon coupling with its ground state, Boltzmann resistivity and Eliashberg equations, completed despite an imaginary phonon (10 atoms, 432 k-points, 16-point q-mesh, 8,192-point fine k- and q-mesh): 19 min on 60 vCPUs (Intel Xeon).", "r²SCAN DFPT electron–phonon coupling with its ground state, Boltzmann resistivity and Eliashberg equations, stopped early after an imaginary phonon (10 atoms, 200 k-points, 25-point q-mesh): 3.9 min on 60 vCPUs (Intel Xeon).", "Together these used 23 vCPU-hours."]}}